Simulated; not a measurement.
{"formula": "SrGa2O4", "space_group": "P2_1/c", "property": "relaxed structure and ground state", "method": {"name": "revPBE", "program": "dft", "in_general": "The crystal is relaxed with density functional theory in a plane-wave PAW code, using revPBE, a GGA functional, with spin. DFT starts from a learned potential's guess (PET-MAD or PET-OMat) where that lies near the starting structure, and from the starting structure too where the guess goes far. A few collinear magnetic orders are tried wherever a moment survives, and the relaxation keeps the starting symmetry unless such an order lowers it. All this is at 0 K, for perfectly ordered crystals, without zero-point energy, spin–orbit coupling, a Hubbard U or long-range dispersion forces."}, "values": {"volume_Å3_per_atom": 15.34, "density_g_per_cm3": 4.5, "formation_energy_eV_per_atom": -2.091, "band_gap_eV": 3.08, "least_direct_gap_eV": 3.08, "magnetic_order": "none"}, "structure": {"cell": {"a": 8.582, "b": 9.199, "c": 10.91, "beta": 94.12}, "sites": [["Sr", "4e", -0.0009, 0.2157, 0.3701], ["Sr", "4e", 0.4669, 0.7422, 0.1469], ["Ga", "4e", 0.1789, 0.0598, 0.1389], ["Ga", "4e", 0.219, 0.5631, 0.3692], ["Ga", "4e", 0.2954, 0.106, 0.6189], ["Ga", "4e", 0.3055, 0.5952, 0.8884], ["O", "4e", 0.0186, 0.0091, 0.822], ["O", "4e", 0.1542, 0.246, 0.0728], ["O", "4e", 0.2196, 0.5667, 0.0407], ["O", "4e", 0.2298, 0.7472, 0.2922], ["O", "4e", 0.2613, 0.5817, 0.5388], ["O", "4e", 0.2849, 0.0777, 0.2968], ["O", "4e", 0.3458, 0.0633, 0.7859], ["O", "4e", 0.4901, 0.1606, 0.5665]], "relaxed_in": "revPBE", "starting_structure": "a calculated one from the Materials Project", "before_relaxation": {"space_group": "P2_1/c", "cell": {"a": 8.396, "b": 9.012, "c": 10.71, "beta": 94}, "sites": [["Sr", "4e", 0.0044, 0.2119, 0.3685], ["Sr", "4e", 0.4641, 0.7375, 0.1508], ["Ga", "4e", 0.1777, 0.056, 0.1397], ["Ga", "4e", 0.2207, 0.5647, 0.3697], ["Ga", "4e", 0.2938, 0.1075, 0.6202], ["Ga", "4e", 0.3044, 0.5945, 0.8899], ["O", "4e", 0.0214, 0.0114, 0.8202], ["O", "4e", 0.1514, 0.244, 0.0754], ["O", "4e", 0.2165, 0.5652, 0.0418], ["O", "4e", 0.2265, 0.7496, 0.2922], ["O", "4e", 0.2607, 0.5858, 0.5396], ["O", "4e", 0.2828, 0.0796, 0.2981], ["O", "4e", 0.3519, 0.0588, 0.7857], ["O", "4e", 0.49, 0.1609, 0.5663]]}}, "notes_on_the_results": {"notes": ["Relaxed SrGa₂O₄: space group P2_1/c, 56 atoms in the primitive cell, 15.34 Å³ per atom, 4.50 g/cm³", "Neighbours: Sr1 has 7 O (4 at 2.52 to 2.59 and 3 at 2.92 to 3.13 Å) [2 more O at 3.60 to 3.65 Å]. Sr2 has 7 O (6 at 2.48 to 2.85 and 1 at 3.25 Å) [1 more O at 3.39 Å]. Ga1, Ga2, Ga3 and Ga4 have 4 O at 1.86 to 1.90 Å [GaO₄ tetrahedron, angles 100 to 121°]. O1, O5 and O8 have 2 Ga at 1.87 to 1.89 Å (117 to 132° apart) and 2 Sr (1 at 2.50 to 2.61 and 1 at 2.94 to 3.25 Å). O2 and O7 have 2 Ga at 1.86 to 1.88 Å (120 to 121° apart) and 1 Sr at 2.48 to 2.52 Å. O3, O4 and O6 have 2 Ga at 1.88 to 1.90 Å (112 to 118° apart) and 2 Sr at 2.57 to 2.92 Å. The shortest Ga–Ga distance is 3.13 Å, Sr–Ga 3.34 Å and Sr–Sr 4.00 Å.", "Formation energy: −2.091 eV per atom, from fcc Sr (space group Fm-3m, ferromagnetic in revPBE, unlike the real metal), α-Ga (space group Cmce) and O₂ molecules.", "Magnetism: no moments survive from a start with parallel spins.", "Band gap (revPBE): 3.08 eV, direct, at Γ. The valence bands are as high at a point near k = (0, 0.2, 0), to within 0.01 eV. Here k is in the reciprocal axes of the conventional cell."]}, "run_times": {"this_calculation": ["The learned potential PET-MAD, first guess at the structure, which DFT may not use (56 atoms): 24 s on 4 vCPUs (Intel Xeon).", "revPBE single point, 2 runs (56 atoms): 12 s (12 k-points, spin-polarised) and 21 s (54 k-points) on 16 vCPUs (AMD EPYC).", "revPBE relaxation (56 atoms, 12 k-points, 6 steps): 16 s on 16 vCPUs (AMD EPYC).", "revPBE single point with band energies, 2 runs (56 atoms, 12 k-points): 16 s (bands at 14 k-points) and 1.8 min (bands at 59 k-points) on 16 vCPUs (AMD EPYC).", "Together these used 47 vCPU-minutes."]}}